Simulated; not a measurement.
{"series": "XPS lines: interstitial C in a stack of SiO₂ on the polar faces of 4H-SiC, by its depth at interface 1, the Si face, (0001), of 4H-SiC under SiO₂", "what_changes": "its depth. The atom with the hole differs too, as each member says", "about": "These values are gathered from the members' own records, and the series may have further members that aren't given here. A pair of members is compared in the methods that have both. The methods disagree on it if two put it in opposite orders, each by more than any stated margin, and it's otherwise too close to tell if one is within that margin. Signs are counted likewise. A percentage is null where the mean size is within the margin. Agreement between methods doesn't show that they're right.", "quantities": [{"quantity": "the change that the defect makes in an atom's Si 2p binding energy, in eV, with the defect in charge +2", "methods_and_checks": ["XPS binding energies by ΔSCF in VASP 6.6.1, with plane waves to 420 eV and PAW potentials, in the screened hybrid HSE06, the meta-GGA r²SCAN and the GGA PBEsol, each self-consistent. A binding energy is the total energy with one core electron taken from one atom, less the ground state's, with the atoms held. The valence electrons relax about the hole. The hole is spherical and has no spin, and the other core electrons are frozen, so there are no multiplets, spin–orbit splittings, satellites or widths. The structures were relaxed beforehand in our DFT code's HSE06. The runs have the one k-point (¼, ¼, ¼). The electron leaves the cell, and the hole's periodic images are removed by this study's own solution of Komsa and Pasquarello's model, with the layers' calculated optical permittivities. That leaves a lone hole at its nearest interface, with the thick layer on each side going on for ever, and with any layer of under 8.5 Å between them as it is. No layer has free carriers. The defect has the lowest form that a search found near its site, from starts that were built by rule or proposed by learned potentials. It's named as it was built, and its bonds show what it became. Only a few of the added and near atoms have a hole. Most near ones were picked for a bond to an added atom or for the largest change of their potential in our DFT code, so they aren't typical. Each charge has the spin that a search for lower electronic states found in our DFT code, and keeps it with the hole. Of the charges that stayed at the defect, those given are up to three that HSE06 has lowest as the Fermi level crosses the gap of 4H-SiC, with the one at its top, and the neutral one of a bare O vacancy. None under −4 was tried, and those over +4 only for some impurities and added protons. The defect's own images are removed by that model too, with static permittivities, and its cell is lined up with the clean stack at the far atoms. Each binding energy is calculated as a difference from the same line in a gas, and put on an absolute scale by the measured Si 2p at 107.3 eV in SiH₄ (as given in Ozaki, arXiv:1607.05544, 2016). A shift uses no measured value. The valence edge of 4H-SiC is its bulk's, at the layer's middle in the clean stack, in each functional's own bands, and a crystal's includes spin–orbit coupling. Its distance from this cell's last filled level is our DFT code's, with r²SCAN's for PBEsol. A measurement from the Fermi level is higher by that level's height over the edge. Against measurements, this study's HSE06 values (r²SCAN's at metals) were off on average by 0.32 eV (28.4%) in 55 shifts of atoms at interfaces or defects (with the right sign in 50 of the 51 of 0.3 eV or more), 0.33 eV (12.1%) in 16 shifts between layers (with the right sign in 16 of the 16 of 0.3 eV or more) and 0.42 eV (42% of a typical shift of 1 eV) in 38 lines counted from another element's or from a metal's Fermi level. Our marks are 25% with nine right signs in ten for each of the first two groups, and 0.5 eV for the third. By those, the first misses. Without GeO₂'s values, whose miss led us to change Ge's PAW file, the first group was 0.29 eV (26.6%) off, and the first misses. 49 more measured values have no calculated one. A measured peak's assignment to a bonding is itself often inferred, and some were measured on another shell, as Ga's and Ge's 3d. Of the shifts in the first two groups, Si's 36 were 0.20 eV (10.8%) off. As a test of the frozen core, HSE06's shifts between gas molecules were set against all-electron ΔSCF in PySCF: Si 2p was, on average over 5 shifts, 0.26 eV (12%) too large. Each value is one atom's, in one small model, and atoms of one bonding differ by a few tenths of an eV in a glass. The core is frozen but for the hole."], "members": [{"member": "interstitial C, 6.8 Å into the 4H-SiC from interface 1: Si116, bonded to the added C, with bonds to four C"}, {"member": "interstitial C, 4.2 Å into the 4H-SiC from interface 1: Si142, bonded to the added C, with bonds to four C", "HSE06": 1.55, "r²SCAN": 1.45}]}, {"quantity": "the change that the defect makes in an atom's C 1s binding energy, in eV, with the defect in charge 0", "methods_and_checks": ["XPS binding energies by ΔSCF in VASP 6.6.1, with plane waves to 420 eV and PAW potentials, in the screened hybrid HSE06, the meta-GGA r²SCAN and the GGA PBEsol, each self-consistent. A binding energy is the total energy with one core electron taken from one atom, less the ground state's, with the atoms held. The valence electrons relax about the hole. The hole is spherical and has no spin, and the other core electrons are frozen, so there are no multiplets, spin–orbit splittings, satellites or widths. The structures were relaxed beforehand in our DFT code's HSE06. The runs have the one k-point (¼, ¼, ¼). The electron leaves the cell, and the hole's periodic images are removed by this study's own solution of Komsa and Pasquarello's model, with the layers' calculated optical permittivities. That leaves a lone hole at its nearest interface, with the thick layer on each side going on for ever, and with any layer of under 8.5 Å between them as it is. No layer has free carriers. The defect has the lowest form that a search found near its site, from starts that were built by rule or proposed by learned potentials. It's named as it was built, and its bonds show what it became. Only a few of the added and near atoms have a hole. Most near ones were picked for a bond to an added atom or for the largest change of their potential in our DFT code, so they aren't typical. Each charge has the spin that a search for lower electronic states found in our DFT code, and keeps it with the hole. Of the charges that stayed at the defect, those given are up to three that HSE06 has lowest as the Fermi level crosses the gap of 4H-SiC, with the one at its top, and the neutral one of a bare O vacancy. None under −4 was tried, and those over +4 only for some impurities and added protons. The defect's own images are removed by that model too, with static permittivities, and its cell is lined up with the clean stack at the far atoms. Each binding energy is calculated as a difference from the same line in a gas, and put on an absolute scale by the measured C 1s at 290.91 eV in CH₄ (as given in Huang, J. Chem. Theory Comput., 20, 7990, 2024). A shift uses no measured value. The valence edge of 4H-SiC is its bulk's, at the layer's middle in the clean stack, in each functional's own bands, and a crystal's includes spin–orbit coupling. Its distance from this cell's last filled level is our DFT code's, with r²SCAN's for PBEsol. A measurement from the Fermi level is higher by that level's height over the edge. Against measurements, this study's HSE06 values (r²SCAN's at metals) were off on average by 0.32 eV (28.4%) in 55 shifts of atoms at interfaces or defects (with the right sign in 50 of the 51 of 0.3 eV or more), 0.33 eV (12.1%) in 16 shifts between layers (with the right sign in 16 of the 16 of 0.3 eV or more) and 0.42 eV (42% of a typical shift of 1 eV) in 38 lines counted from another element's or from a metal's Fermi level. Our marks are 25% with nine right signs in ten for each of the first two groups, and 0.5 eV for the third. By those, the first misses. Without GeO₂'s values, whose miss led us to change Ge's PAW file, the first group was 0.29 eV (26.6%) off, and the first misses. 49 more measured values have no calculated one. A measured peak's assignment to a bonding is itself often inferred, and some were measured on another shell, as Ga's and Ge's 3d. As a test of the frozen core, HSE06's shifts between gas molecules were set against all-electron ΔSCF in PySCF: C 1s was, on average over 6 shifts, 0.09 eV (2%) off, mostly too large. Each value is one atom's, in one small model, and atoms of one bonding differ by a few tenths of an eV in a glass. The core is frozen but for the hole."], "members": [{"member": "interstitial C, 6.8 Å into the 4H-SiC from interface 1: C102, bonded to the added C, with bonds to two Si and one C", "HSE06": -0.34}, {"member": "interstitial C, 4.2 Å into the 4H-SiC from interface 1: C125, bonded to the added C, with bonds to two Si and one C"}]}, {"quantity": "the added atom's C 1s binding energy from the valence edge of 4H-SiC, in eV, with the defect in charge 0", "methods_and_checks": ["XPS binding energies by ΔSCF in VASP 6.6.1, with plane waves to 420 eV and PAW potentials, in the screened hybrid HSE06, the meta-GGA r²SCAN and the GGA PBEsol, each self-consistent. A binding energy is the total energy with one core electron taken from one atom, less the ground state's, with the atoms held. The valence electrons relax about the hole. The hole is spherical and has no spin, and the other core electrons are frozen, so there are no multiplets, spin–orbit splittings, satellites or widths. The structures were relaxed beforehand in our DFT code's HSE06. The runs have the one k-point (¼, ¼, ¼). The electron leaves the cell, and the hole's periodic images are removed by this study's own solution of Komsa and Pasquarello's model, with the layers' calculated optical permittivities. That leaves a lone hole at its nearest interface, with the thick layer on each side going on for ever, and with any layer of under 8.5 Å between them as it is. No layer has free carriers. The defect has the lowest form that a search found near its site, from starts that were built by rule or proposed by learned potentials. It's named as it was built, and its bonds show what it became. Only a few of the added and near atoms have a hole. Most near ones were picked for a bond to an added atom or for the largest change of their potential in our DFT code, so they aren't typical. Each charge has the spin that a search for lower electronic states found in our DFT code, and keeps it with the hole. Of the charges that stayed at the defect, those given are up to three that HSE06 has lowest as the Fermi level crosses the gap of 4H-SiC, with the one at its top, and the neutral one of a bare O vacancy. None under −4 was tried, and those over +4 only for some impurities and added protons. The defect's own images are removed by that model too, with static permittivities, and its cell is lined up with the clean stack at the far atoms. Each binding energy is calculated as a difference from the same line in a gas, and put on an absolute scale by the measured C 1s at 290.91 eV in CH₄ (as given in Huang, J. Chem. Theory Comput., 20, 7990, 2024). A shift uses no measured value. The valence edge of 4H-SiC is its bulk's, at the layer's middle in the clean stack, in each functional's own bands, and a crystal's includes spin–orbit coupling. Its distance from this cell's last filled level is our DFT code's, with r²SCAN's for PBEsol. A measurement from the Fermi level is higher by that level's height over the edge. Against measurements, this study's HSE06 values (r²SCAN's at metals) were off on average by 0.32 eV (28.4%) in 55 shifts of atoms at interfaces or defects (with the right sign in 50 of the 51 of 0.3 eV or more), 0.33 eV (12.1%) in 16 shifts between layers (with the right sign in 16 of the 16 of 0.3 eV or more) and 0.42 eV (42% of a typical shift of 1 eV) in 38 lines counted from another element's or from a metal's Fermi level. Our marks are 25% with nine right signs in ten for each of the first two groups, and 0.5 eV for the third. By those, the first misses. Without GeO₂'s values, whose miss led us to change Ge's PAW file, the first group was 0.29 eV (26.6%) off, and the first misses. 49 more measured values have no calculated one. A measured peak's assignment to a bonding is itself often inferred, and some were measured on another shell, as Ga's and Ge's 3d. As a test of the frozen core, HSE06's shifts between gas molecules were set against all-electron ΔSCF in PySCF: C 1s was, on average over 6 shifts, 0.09 eV (2%) off, mostly too large. Each value is one atom's, in one small model, and atoms of one bonding differ by a few tenths of an eV in a glass. The core is frozen but for the hole."], "members": [{"member": "interstitial C, 6.8 Å into the 4H-SiC from interface 1: C283, added, with bonds to two Si and one C", "HSE06": 281.12, "r²SCAN": 281.4, "PBEsol": 281.79}, {"member": "interstitial C, 1.0 Å into the amorphous SiO₂ from interface 1: C283, added, with bonds to two Si, one H and one O", "note": "With the defect in charge 0, the stack's own bond Si171–H183 has broken.", "HSE06": 283.14, "r²SCAN": 283.48, "PBEsol": 283.81}], "agreement": {"margin": 0.1, "all methods": {"on_each_member's_sign": {"agree": 2, "disagree": 0}, "on_each_pair's_order": {"agree": 1, "disagree": 0}}, "r²SCAN against HSE06": {"on_each_member's_sign": {"agree": 2, "disagree": 0}, "on_each_pair's_order": {"agree": 1, "disagree": 0}, "mean_difference": 0.31, "mean_absolute_difference_as_percent_of_the_mean_size": 0.1, "mean_absolute_difference_in_changes_between_members_as_percent_of_their_mean_size": 3.0}, "PBEsol against HSE06": {"on_each_member's_sign": {"agree": 2, "disagree": 0}, "on_each_pair's_order": {"agree": 1, "disagree": 0}, "mean_difference": 0.67, "mean_absolute_difference_as_percent_of_the_mean_size": 0.2, "mean_absolute_difference_in_changes_between_members_as_percent_of_their_mean_size": 0.0}}}, {"quantity": "the change that the defect makes in an atom's Si 2p binding energy, in eV, with the defect in charge 0", "methods_and_checks": ["XPS binding energies by ΔSCF in VASP 6.6.1, with plane waves to 420 eV and PAW potentials, in the screened hybrid HSE06, the meta-GGA r²SCAN and the GGA PBEsol, each self-consistent. A binding energy is the total energy with one core electron taken from one atom, less the ground state's, with the atoms held. The valence electrons relax about the hole. The hole is spherical and has no spin, and the other core electrons are frozen, so there are no multiplets, spin–orbit splittings, satellites or widths. The structures were relaxed beforehand in our DFT code's HSE06. The runs have the one k-point (¼, ¼, ¼). The electron leaves the cell, and the hole's periodic images are removed by this study's own solution of Komsa and Pasquarello's model, with the layers' calculated optical permittivities. That leaves a lone hole at its nearest interface, with the thick layer on each side going on for ever, and with any layer of under 8.5 Å between them as it is. No layer has free carriers. The defect has the lowest form that a search found near its site, from starts that were built by rule or proposed by learned potentials. It's named as it was built, and its bonds show what it became. Only a few of the added and near atoms have a hole. Most near ones were picked for a bond to an added atom or for the largest change of their potential in our DFT code, so they aren't typical. Each charge has the spin that a search for lower electronic states found in our DFT code, and keeps it with the hole. Of the charges that stayed at the defect, those given are up to three that HSE06 has lowest as the Fermi level crosses the gap of 4H-SiC, with the one at its top, and the neutral one of a bare O vacancy. None under −4 was tried, and those over +4 only for some impurities and added protons. The defect's own images are removed by that model too, with static permittivities, and its cell is lined up with the clean stack at the far atoms. Each binding energy is calculated as a difference from the same line in a gas, and put on an absolute scale by the measured Si 2p at 107.3 eV in SiH₄ (as given in Ozaki, arXiv:1607.05544, 2016). A shift uses no measured value. The valence edge of 4H-SiC is its bulk's, at the layer's middle in the clean stack, in each functional's own bands, and a crystal's includes spin–orbit coupling. Its distance from this cell's last filled level is our DFT code's, with r²SCAN's for PBEsol. A measurement from the Fermi level is higher by that level's height over the edge. Against measurements, this study's HSE06 values (r²SCAN's at metals) were off on average by 0.32 eV (28.4%) in 55 shifts of atoms at interfaces or defects (with the right sign in 50 of the 51 of 0.3 eV or more), 0.33 eV (12.1%) in 16 shifts between layers (with the right sign in 16 of the 16 of 0.3 eV or more) and 0.42 eV (42% of a typical shift of 1 eV) in 38 lines counted from another element's or from a metal's Fermi level. Our marks are 25% with nine right signs in ten for each of the first two groups, and 0.5 eV for the third. By those, the first misses. Without GeO₂'s values, whose miss led us to change Ge's PAW file, the first group was 0.29 eV (26.6%) off, and the first misses. 49 more measured values have no calculated one. A measured peak's assignment to a bonding is itself often inferred, and some were measured on another shell, as Ga's and Ge's 3d. Of the shifts in the first two groups, Si's 36 were 0.20 eV (10.8%) off. As a test of the frozen core, HSE06's shifts between gas molecules were set against all-electron ΔSCF in PySCF: Si 2p was, on average over 5 shifts, 0.26 eV (12%) too large. Each value is one atom's, in one small model, and atoms of one bonding differ by a few tenths of an eV in a glass. The core is frozen but for the hole."], "members": [{"member": "interstitial C, 6.8 Å into the 4H-SiC from interface 1: Si116, bonded to the added C, with bonds to four C", "HSE06": -0.26, "r²SCAN": -0.26, "PBEsol": -0.24}, {"member": "interstitial C, 4.2 Å into the 4H-SiC from interface 1: Si142, bonded to the added C, with bonds to four C"}, {"member": "interstitial C, 1.0 Å into the amorphous SiO₂ from interface 1: Si171, bonded to the added C, with bonds to four C", "note": "With the defect in charge 0, the stack's own bond Si171–H183 has broken.", "HSE06": 0.45, "r²SCAN": 0.41, "PBEsol": 0.41}]}, {"quantity": "the change that the defect makes in an atom's Si 2p binding energy, in eV, with the defect in charge +1", "methods_and_checks": ["XPS binding energies by ΔSCF in VASP 6.6.1, with plane waves to 420 eV and PAW potentials, in the screened hybrid HSE06, the meta-GGA r²SCAN and the GGA PBEsol, each self-consistent. A binding energy is the total energy with one core electron taken from one atom, less the ground state's, with the atoms held. The valence electrons relax about the hole. The hole is spherical and has no spin, and the other core electrons are frozen, so there are no multiplets, spin–orbit splittings, satellites or widths. The structures were relaxed beforehand in our DFT code's HSE06. The runs have the one k-point (¼, ¼, ¼). The electron leaves the cell, and the hole's periodic images are removed by this study's own solution of Komsa and Pasquarello's model, with the layers' calculated optical permittivities. That leaves a lone hole at its nearest interface, with the thick layer on each side going on for ever, and with any layer of under 8.5 Å between them as it is. No layer has free carriers. The defect has the lowest form that a search found near its site, from starts that were built by rule or proposed by learned potentials. It's named as it was built, and its bonds show what it became. Only a few of the added and near atoms have a hole. Most near ones were picked for a bond to an added atom or for the largest change of their potential in our DFT code, so they aren't typical. Each charge has the spin that a search for lower electronic states found in our DFT code, and keeps it with the hole. Of the charges that stayed at the defect, those given are up to three that HSE06 has lowest as the Fermi level crosses the gap of 4H-SiC, with the one at its top, and the neutral one of a bare O vacancy. None under −4 was tried, and those over +4 only for some impurities and added protons. The defect's own images are removed by that model too, with static permittivities, and its cell is lined up with the clean stack at the far atoms. Each binding energy is calculated as a difference from the same line in a gas, and put on an absolute scale by the measured Si 2p at 107.3 eV in SiH₄ (as given in Ozaki, arXiv:1607.05544, 2016). A shift uses no measured value. The valence edge of 4H-SiC is its bulk's, at the layer's middle in the clean stack, in each functional's own bands, and a crystal's includes spin–orbit coupling. Its distance from this cell's last filled level is our DFT code's, with r²SCAN's for PBEsol. A measurement from the Fermi level is higher by that level's height over the edge. Against measurements, this study's HSE06 values (r²SCAN's at metals) were off on average by 0.32 eV (28.4%) in 55 shifts of atoms at interfaces or defects (with the right sign in 50 of the 51 of 0.3 eV or more), 0.33 eV (12.1%) in 16 shifts between layers (with the right sign in 16 of the 16 of 0.3 eV or more) and 0.42 eV (42% of a typical shift of 1 eV) in 38 lines counted from another element's or from a metal's Fermi level. Our marks are 25% with nine right signs in ten for each of the first two groups, and 0.5 eV for the third. By those, the first misses. Without GeO₂'s values, whose miss led us to change Ge's PAW file, the first group was 0.29 eV (26.6%) off, and the first misses. 49 more measured values have no calculated one. A measured peak's assignment to a bonding is itself often inferred, and some were measured on another shell, as Ga's and Ge's 3d. Of the shifts in the first two groups, Si's 36 were 0.20 eV (10.8%) off. As a test of the frozen core, HSE06's shifts between gas molecules were set against all-electron ΔSCF in PySCF: Si 2p was, on average over 5 shifts, 0.26 eV (12%) too large. Each value is one atom's, in one small model, and atoms of one bonding differ by a few tenths of an eV in a glass. The core is frozen but for the hole."], "members": [{"member": "interstitial C, 6.8 Å into the 4H-SiC from interface 1: Si116, bonded to the added C, with bonds to four C", "HSE06": 0.55, "r²SCAN": 0.5, "PBEsol": 0.46}, {"member": "interstitial C, 4.3 Å into the 4H-SiC from interface 1: Si142, bonded to the added C, with bonds to four C", "HSE06": 0.9}]}]}